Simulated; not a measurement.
{"formula": "NiO2", "space_group": "P-3m1", "property": "orbital make-up of the electronic states", "method": {"name": "r²SCAN+U+rVV10 (U = 2.4 eV on Ni), with Löwdin's projections of the states", "program": "our DFT code", "known_error": "In our tests on eleven compounds of Cr to Ni, VASP's U, which acts on other orbitals than our DFT code's, gave the d states 1 to 9 points more of the valence edge, in one made the lowest empty state another band's, and moved the d states' centre up by up to 0.4 eV and the anion's p down by up to 0.6 in the five where those were compared, while another choice of orbitals often changes a share by 10 to 60% of itself."}, "notes": ["Our DFT code projects the states on free atoms' orbitals, made orthogonal by Löwdin's method, and our own script averages over energy, so counts and shares are approximate.", "A shell's centre is the mean energy of the middle 80% of its filled states, over all its element's atoms, and its marks are the means around their 10% and 90% points. Its count includes its share of the bonds, so a formally empty shell has one too.", "What a shell has below the lowest energy that is counted, as in the 2s bands of N, O and F, is left out, so its count can be short.", "Energies are from the valence-band top, and states are counted down to −12 eV. A shell may have gaps between its marks, so its centre is a mean and needn't be a level. Weight in a distant band can pull a mark far out, and the centre too.", "The U lowers the filled states of the shell that it acts on and raises the empty ones, so these figures depend on its size.", "The shares of the highest filled and the lowest empty state are means over any states that are degenerate with them. Those within 0.3 eV can differ, since a flatter band nearby can outweigh that state.", "The rest of the states lies in shells that aren't named, such as most elements' outer s, or in no orbital, as between the atoms. Most metals' empty p shells aren't projected on, so their neighbours' counts and shares take in part of that weight.", "The remaining notes are on the crystal's structure and ground state.", "In a compound of low-spin Fe, Co or Ni without moments, the gap in r²SCAN+U+rVV10 can be too wide as well as too narrow."], "values": {"filled_shells": {"Ni 3d": {"electrons_per_atom": 7.9, "centre_eV": -3.6, "lower_mark_eV": -5.9, "upper_mark_eV": -1.3}, "O 2p": {"electrons_per_atom": 4.7, "centre_eV": -3.03, "lower_mark_eV": -5.9, "upper_mark_eV": -0.7}}, "shares_within_0.3_eV_of_the_valence_band_top_percent": {"O 2p": 83, "Ni 3d": 15, "the rest": 2}, "shares_within_0.3_eV_of_the_conduction_band_bottom_percent": {"Ni 3d": 54, "O 2p": 41, "the rest": 5}, "shares_of_the_highest_filled_state_percent": {"O 2p": 95, "Ni 3d": 5, "the rest": 1}, "shares_of_the_lowest_empty_state_percent": {"Ni 3d": 58, "O 2p": 35, "the rest": 6}}, "structure": {"cell": {"a": 2.77, "c": 4.349}, "sites": [["Ni", "1a", 0, 0, 0], ["O", "2d", "1/3", "2/3", 0.2171]], "relaxed_in": "r²SCAN+U+rVV10 (U = 2.4 eV on Ni)", "starting_structure": "a calculated one from the Materials Project"}, "ground_state": {"method": "r²SCAN+U+rVV10", "program": "our DFT code", "energy_above_hull_meV_per_atom": 151, "magnetic_order": "none"}, "run_times": {"this_property": ["Our DFT code, r²SCAN+U+rVV10 single point with density of states (3 atoms, 726 k-points, 6,877-point k-mesh for the density of states): 12 s on 4 vCPUs (Intel Xeon)."]}}